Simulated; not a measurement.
{"formula": "La2NpO6", "space_group": "C2/m", "property": "effective masses", "method": {"name": "r²SCAN without spin–orbit coupling or phonons, as the bare bands' conductivity masses, averaged over each edge's carriers at 300 K", "program": "The DFT code and BoltzTraP2 26.3.1", "known_error": "We have no test on magnets or on bands as narrow as its electrons', whose masses depend strongly on the functional, and whose real carriers often hop as small polarons."}, "notes": ["A carrier's mass is the harmonic mean over directions.", "The distance to the next band is the least at one k-point, among the states within 0.1 eV of the edge.", "A density-of-states mass is that of one band with both spins which would hold as many carriers.", "The moments are held in their order, which a real crystal may have lost at 300 K. Another order, even of nearly the same energy, can halve or double a heavy mass.", "Values are capped at 50 mₑ. A heavier mass is only rough, and the interpolation's noise can make it far too light.", "In reality an actinide's 5f bands are much changed by spin–orbit coupling and by correlation, which are left out, so the figures for any edge that is made of them are only a rough guide.", "Coordinates of k are in the reciprocal axes of the conventional cell.", "The remaining notes are on the crystal's structure and ground state.", "The crystal lies 26 meV per atom above another structure of this formula, one built by analogy with a form of La₂MoO₆, in space group Cc.", "A partly filled 5f shell has several states in r²SCAN, and a calculation can end in one that is up to 0.1 eV per atom above the lowest, with another gap and another ranking of the magnetic orders. An order of the 5f electrons can distort a crystal far more here than it really does: in our tests it strained a cubic one by 3.5%.", "The ground state's moments on neptunium are the spins alone, without the orbital moments that spin–orbit coupling brings. The real moments on neptunium, and their order, may be quite different, or they may vanish.", "r²SCAN puts the filled 5f levels of neptunium too high and the empty ones too low, so the real gap may be much wider than r²SCAN's, as it was by 1.5 to 2 eV in our tests of three dioxides.", "With spin–orbit coupling a gap in r²SCAN is usually too narrow, so it needn't be nearer the real one than the gap without.", "r²SCAN can choose the wrong magnetic order, or give one to a crystal that really has none."], "caution": "Some of these results are doubtful; see the notes after them.", "values": {"electron_mass_mₑ": 11, "electron_masses_by_direction_mₑ": {"along a": 6.5, "along b": 9.4, "along c": "over 50"}, "electron_density_of_states_mass_mₑ": 9.1, "effective_density_of_conduction_states_at_300_K_per_cm3": 6.9e+20, "conduction_bottom_at": "near k = (0.81, 0.02, 0.46)", "distance_to_the_next_conduction_band_of_its_spin_eV": 0.25, "distance_to_the_conduction_bottom_of_the_other_spin_eV": 0.45, "hole_mass_mₑ": 2.8, "hole_masses_by_direction_mₑ": {"along b": 1.2, "along a": 4.6, "along c": "over 50"}, "hole_density_of_states_mass_mₑ": 4.3, "effective_density_of_valence_states_at_300_K_per_cm3": 2.3e+20, "valence_top_at": "near k = (0.39, 0, −0.25)", "distance_to_the_next_valence_band_of_its_spin_eV": 0.99, "distance_to_the_valence_top_of_the_other_spin_eV": 0.83}, "structure": {"cell": {"a": 6.657, "b": 4.109, "c": 9.482, "beta": 90.72}, "sites": [["La", "4i", 0.3298, 0, 0.3356], ["Np", "2a", 0, 0, 0], ["O", "4i", 0.0097, 0, 0.7967], ["O", "4i", 0.3248, 0, 0.0527], ["O", "4i", 0.3296, 0, 0.5949]], "relaxed_in": "r²SCAN", "starting_structure": "a calculated one, made by putting other elements into a structure from the Materials Project or the Crystallography Open Database and relaxing it with the learned potential PET-OMat"}, "ground_state": {"method": "r²SCAN", "program": "dft", "energy_above_hull_meV_per_atom": 26, "magnetic_order": "ferromagnetic", "kind_of_order_is_decided_in_this_method": false}, "notes_on_the_results": {"notes": ["Electrons, whose edge lies at a point near k = (0.81, 0.02, 0.46): 6.48 mₑ along a, 9.36 along b and 1000 along c, with a harmonic mean of 11.4. Their density-of-states mass, that of one band with both spins which would hold as many carriers as all their valleys do, is 9.13 mₑ. At the edge's own wavevector, the next band of its spin lies 0.46 eV higher. Among the states within 0.1 eV of the edge, that vertical distance falls to about 0.25 eV. The other spin's edge lies about 0.45 eV higher.", "Holes, whose edge lies at a point near k = (0.39, 0, −0.25): 1.17 mₑ along b, 4.57 along a and 420 along c, with a harmonic mean of 2.78. Their density-of-states mass, that of one band with both spins which would hold as many carriers as all their valleys do, is 4.32 mₑ. At the edge's own wavevector, the next band of its spin lies 1.10 eV lower. Among the states within 0.1 eV of the edge, that vertical distance falls to about 0.99 eV. The other spin's edge lies about 0.83 eV lower.", "HSE06 puts the conduction bottom at zone-boundary point k = (0.5, 0.5, −0.5), so the electrons' masses may differ from these.", "HSE06 puts the valence top near k = (0.25, 0, −0.25), so the holes' masses may differ from these.", "The gap of these bands, 0.55 eV, is well under HSE06's, 2.13, so their edges may be other states than the real ones, or have other shapes.", "The remaining notes are on the crystal's structure and ground state.", "The crystal's relaxation began in space group P-3m1 with 9 atoms in the primitive cell, and didn't keep that symmetry.", "The magnetic order is undecided, since the lowest states are too close to rank with confidence."]}, "run_times": {"this_property": ["r²SCAN single point with band energies, 6 runs (9 atoms, 288 k-points, spin-polarised): from 30 s (bands at 2 k-points) to 55 s (bands at 320 k-points) on 16 vCPUs (Intel Xeon), summing to 4.1 min.", "BoltzTraP2, band interpolation and Boltzmann transport (9 atoms, 4 bands, 577 irreducible k-points): 10 s on 4 vCPUs (Intel Xeon).", "Together these used 66 vCPU-minutes."]}}